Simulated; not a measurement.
{"formula": "InCrF6", "space_group": "R-3", "property": "lattice thermal conductivity", "of": {"temperature_K": 300}, "method": {"name": "the phonons' Boltzmann equation with three-phonon, four-phonon and isotope scattering but none by spins, and wave-like tunnelling between branches, on forces from r²SCAN+U", "program": "The DFT code, phono3py 4.13 and FourPhonon 1.3, with our own scripts for the force constants", "known_error": "In our test of r²SCAN near 300 K on 44 crystals that are bonded in three dimensions, it lay typically 13% above single crystals' measured values and 50% above polycrystals', and one in ten was off by a factor of 2. None of those was a metal or a magnet, or held hydrogen."}, "notes": ["The crystal is taken as perfectly ordered, and any mixing of its elements on one kind of site, as in a solid solution, would usually lower the conductivity, and greatly if their masses differ widely.", "The conductivity is a mean over directions, for the perfect lattice as it is at 0 K, whether or not that survives to this temperature.", "The force constants were fitted to the forces in 170 randomly displaced supercells, with Born charges found by perturbation theory with PBEsol+U, on the crystal as relaxed in that, with a U of 2.8 eV on Cr.", "The forces are those of the ferromagnetic state that was calculated, at 0 K. Heat that the spins carry is left out, and so is their scattering of phonons. That scattering would lower the lattice's part, above all where the spins are disordered. In our test at 300 K, MnF₂, MnO and MnTe, and NiO and Fe₂O₃ with a U, came out at 0.7 to 1.4 times their measured conductivities, but Cr₂O₃ at 3.4 times.", "The strongest bonds set the cubic forces' share, which says little of a loosely held atom.", "The carriers' medians are weighted by the heat that each mode carries, and that of the free path needn't be the product of the other two. These medians follow whichever modes still carry the heat, so more scattering can raise them.", "Branches are counted from the lowest at each wavevector.", "The phonons' mesh has 1,089 wavevectors, and a listed mode's share of the heat is that of all its equivalent wavevectors together. The modes nearest Γ also stand for the longer waves that the mesh misses, so their shares, and those of the lowest frequencies, depend on the mesh.", "Tunnelling between branches is in the conductivity, and is left out of the shares of the heat and of the medians.", "The heat capacity and the diffusivity too are the vibrations' alone.", "Wavevectors q are in the reciprocal axes of the conventional cell.", "The remaining notes are on the crystal's structure and ground state.", "In our tests on five chlorides and bromides, the gap in r²SCAN with a U was up to 1.5 eV too narrow. We have tested no fluoride, whose gap may be several eV too narrow.", "r²SCAN+U can choose the wrong magnetic order, or give one to a crystal that really has none."], "caution": "The crystal's structure or ground state is in some doubt; see the notes after the results.", "values": {"conductivity_W_per_m_K": 6.4, "conductivity_by_axis_W_per_m_K": {"a": 5.5, "b": 5.5, "c": 8.2}, "isotopically_pure_conductivity_W_per_m_K": 6.4, "conductivity_in_100_nm_grains_W_per_m_K": 4.5, "conductivity_by_axis_within_one_100_nm_grain_W_per_m_K": {"a": 4.0, "b": 4.0, "c": 5.6}, "frequency_below_which_heat_is_carried_in_100_nm_grains_cm-1": {"50%": 65, "90%": 186}, "percent_of_heat_by_the_lowest_three_branches_in_100_nm_grains": 83, "lattice_thermal_diffusivity_mm2_per_s": 2.5, "isochoric_heat_capacity_MJ_per_m3_K": 2.6, "heat_carriers": {"median_free_path_nm": 29, "median_speed_km_per_s": 3.1, "median_lifetime_ps": 8.9, "percent_of_heat_capacity_that_carries_half_the_heat": 1.4}, "frequency_below_which_heat_is_carried_cm-1": {"50%": 55, "90%": 150}, "percent_of_heat_by_frequency_cm-1": {"0 to 50": 46, "50 to 100": 40, "100 to 150": 4, "150 to 200": 3, "200 to 250": 1, "250 to 300": 1, "over 300": 4}, "percent_of_heat_by_branch": {"1": 38, "2": 34, "3": 17, "4": 0, "5": 1, "6": 2, "7 to 24": 9}, "modes_that_carry_the_most_heat": [{"branch": 2, "at": "q = (1/11, 0, 0)", "equivalent_wavevectors": 6, "frequency_cm-1": 20, "speed_km_per_s": 4.2, "lifetime_ps": 57, "percent_of_heat": 5.8}, {"branch": 1, "at": "q = (1/11, 0, 0)", "equivalent_wavevectors": 6, "frequency_cm-1": 17, "speed_km_per_s": 3.8, "lifetime_ps": 66, "percent_of_heat": 5.5}, {"branch": 3, "at": "q = (1/11, 0, 0)", "equivalent_wavevectors": 6, "frequency_cm-1": 29, "speed_km_per_s": 5.0, "lifetime_ps": 23, "percent_of_heat": 3.3}, {"branch": 2, "at": "q = (0, 1/11, 1/3)", "equivalent_wavevectors": 6, "frequency_cm-1": 26, "speed_km_per_s": 3.6, "lifetime_ps": 45, "percent_of_heat": 3.3}, {"branch": 1, "at": "q = (0, 1/11, 1/3)", "equivalent_wavevectors": 6, "frequency_cm-1": 22, "speed_km_per_s": 2.5, "lifetime_ps": 49, "percent_of_heat": 1.9}, {"branch": 3, "at": "q = (0, 0, 1/3)", "equivalent_wavevectors": 2, "frequency_cm-1": 37, "speed_km_per_s": 4.5, "lifetime_ps": 27, "percent_of_heat": 1.4}, {"branch": 1, "at": "q = (1/11, 0, 1/3)", "equivalent_wavevectors": 6, "frequency_cm-1": 20, "speed_km_per_s": 1.9, "lifetime_ps": 66, "percent_of_heat": 1.4}, {"branch": 2, "at": "q = (2/11, −1/11, 1/3)", "equivalent_wavevectors": 6, "frequency_cm-1": 40, "speed_km_per_s": 4.3, "lifetime_ps": 14, "percent_of_heat": 1.2}], "heat_capacity_weighted_anharmonic_linewidth_percent_of_frequency": 2.7, "cubic_forces_at_classical_thermal_displacements_percent_of_harmonic": 19, "four_phonon_percent_of_heat_carrying_phonons_scattering": 11, "tunnelling_percent_of_conductivity": 5}, "structure": {"cell": {"a": 5.101, "c": 13.919}, "sites": [["In", "3a", 0, 0, 0], ["Cr", "3b", 0, 0, 0.5], ["F", "18f", 0.0171, 0.3747, 0.2466]], "relaxed_in": "r²SCAN+U (U = 1 eV on Cr)", "starting_structure": "a calculated one, made by putting other elements into a structure from the Materials Project or the Crystallography Open Database and relaxing it with the learned potential PET-OMat"}, "ground_state": {"method": "r²SCAN+U", "program": "dft", "energy_above_hull_meV_per_atom": 0, "magnetic_order": "ferromagnetic", "kind_of_order_is_decided_in_this_method": false}, "notes_on_the_results": {"notes": ["The conductivity would be 12% higher without four-phonon scattering, and 1% lower in the relaxation-time approximation.", "Our own correction for the longest sound waves, which phono3py's mesh samples poorly, gives 11% of the conductivity.", "The grains' walls are taken to scatter every phonon. The conductivity in grains includes 0.30 W/(m K) of tunnelling, which was calculated again with the walls' scattering added to the modes' widths. The values by axis within one grain include tunnelling.", "Tunnelling isn't calculated again for the mean values without four-phonon scattering and with one isotope of each element, but is held at 0.30 W/(m K).", "By the fitted force constants, the lowest optical mode at Γ is 134 cm⁻¹, with 100% of its kinetic energy on F; and the lowest mode of the waves that double the cell, at q = (0, 1/2, 1), is 63 cm⁻¹, moving the atoms mostly perpendicular to c, with 47% of its kinetic energy on In, 34% on F and 20% on Cr. A mode can be low because its atoms are heavy, so these shares needn't show which atom is held most loosely.", "A separate calculation of its harmonic spectrum, by frozen waves, found no imaginary mode at its own wavevectors.", "The remaining notes are on the crystal's structure and ground state.", "The magnetic order is undecided, since the lowest states are too close to rank with confidence.", "The gap depends on the order: in r²SCAN+U and on the same k-points, another state, with opposed spins and no net moment, has a gap that is 0.21 eV wider."]}, "run_times": {"this_property": ["Drawing of randomly displaced supercells: 1 s on 4 vCPUs (AMD EPYC).", "r²SCAN+U single point, 114 runs (spin-polarised): from 8 s (32 atoms, 12 k-points) to 22 s (40 atoms, 12 k-points) on 16 vCPUs (AMD EPYC), summing to 22 min.", "r²SCAN+U single point, 60 runs (spin-polarised): from 14 s (24 atoms, 12 k-points) to 28 s (40 atoms, 6 k-points) on 4 vCPUs (AMD EPYC), summing to 21 min.", "PBEsol+U single point, 2 runs (8 atoms, spin-polarised): 7 s (98 k-points) and 10 s (7×7×7 k-mesh) on 4 vCPUs (AMD EPYC).", "PBEsol+U relaxation (8 atoms, 98 k-points, spin-polarised, 7 steps): 13 s on 4 vCPUs (AMD EPYC).", "PBEsol+U single point with band energies, 2 runs (8 atoms, 7×7×7 k-mesh, spin-polarised): 10 s (bands at 7 k-points) and 20 s (bands at 92 k-points) on 4 vCPUs (AMD EPYC).", "PBEsol+U DFPT permittivity and Born charges with their ground state (8 atoms, 162 k-points, further k-points of its own for the field's response, spin-polarised): 12 s on 16 vCPUs (AMD EPYC).", "phono3py and FourPhonon, phonon Boltzmann transport with three-phonon scattering and randomly sampled four-phonon processes, after a fit of force constants to given forces (8 atoms, 1,089 three-phonon q-points): 2.7 min on 16 vCPUs (Intel Xeon).", "Together these used 8.2 vCPU-hours."]}}